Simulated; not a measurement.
{"series": "B adatoms on bare faces of compounds and semiconductors", "what_changes": "the substrate", "about": "These values are gathered from the members' own records, and the series may have further members that aren't given here. A pair of members is compared in the methods that have both. The methods disagree on it if two put it in opposite orders, each by more than any stated margin, and it's otherwise too close to tell if one is within that margin. Signs are counted likewise. A percentage is null where the mean size is within the margin. Agreement between methods doesn't show that they're right.", "quantities": [{"quantity": "barrier for hopping, in the easiest direction, in eV", "methods_and_checks": ["Plane-wave PAW in the DFT code. Sites and paths were searched on a learned potential that was corrected to each member's first method, and were converged in every semilocal one, while any hybrid's values are single points. A barrier for hopping is the highest saddle on the lowest route that was found from the adatom's lowest site to a copy of it, less that site's energy. On flat faces, mostly of metals, r²SCAN+rVV10's barriers have a median error of 26% against 87 measurements, which misses our mark of 20%. Only 9 of them weren't on metals."], "members": [{"member": "bare AlN(10-10)", "note": "Its own record lists a doubt, and the adatom is only metastable on the surface. A rearranged structure has an adsorption energy of -5.13 eV in r²SCAN+rVV10.", "r²SCAN+rVV10": 1.558, "rev-vdW-DF2": 1.372, "PBEsol": 1.133, "HSE06": 1.572}, {"member": "bare CoSi₂(111), ending in a Si–Co–Si trilayer", "note": "Its own record lists a doubt.", "r²SCAN+rVV10": 1.198, "rev-vdW-DF2": 1.084, "RPBE": 1.256}, {"member": "bare MgO(100)", "r²SCAN+rVV10": 1.306, "rev-vdW-DF2": 1.228, "PBEsol": 1.219, "HSE06": 1.38}, {"member": "bare NiAl(110)", "r²SCAN+rVV10": 1.537, "rev-vdW-DF2": 1.423, "RPBE": 1.363}, {"member": "bare RuAl(110)", "note": "Its own record lists a doubt.", "rev-vdW-DF2": 1.691, "r²SCAN+rVV10": 1.762, "RPBE": 1.656}, {"member": "bare TaC(100)", "r²SCAN+rVV10": 0.35, "rev-vdW-DF2": 0.321, "RPBE": 0.44}, {"member": "bare TiC(100)", "r²SCAN+rVV10": 1.471, "rev-vdW-DF2": 1.432, "RPBE": 1.496}, {"member": "bare TiN(100)", "note": "Its own record lists a doubt.", "r²SCAN+rVV10": 1.302, "rev-vdW-DF2": 1.116, "RPBE": 1.076}, {"member": "bare TiN(111), ending in Ti", "note": "Its own record lists a doubt.", "rev-vdW-DF2": 0.791, "r²SCAN+rVV10": 0.787, "RPBE": 0.773}, {"member": "bare WC(0001), ending in W", "r²SCAN+rVV10": 0.187, "rev-vdW-DF2": 0.216, "RPBE": 0.182}, {"member": "bare ZrN(100)", "note": "Its own record lists a doubt.", "r²SCAN+rVV10": 2.344, "rev-vdW-DF2": 2.164, "RPBE": 2.094}, {"member": "bare β-Mo₂N(001)", "note": "Its own record lists a doubt.", "rev-vdW-DF2": 2.504, "r²SCAN+rVV10": 2.566, "RPBE": 2.477}, {"member": "bare θ-TaN(0001), ending in Ta", "note": "Its own record lists a doubt.", "rev-vdW-DF2": 0.63, "r²SCAN+rVV10": 0.779, "RPBE": 0.663}], "agreement": {"margin": 0.02, "all methods": {"on_each_member's_sign": {"agree": 13, "disagree": 0}, "on_each_pair's_order": {"agree": 71, "disagree": 5, "too_close_to_tell": 2}}, "rev-vdW-DF2 against r²SCAN+rVV10": {"on_each_member's_sign": {"agree": 13, "disagree": 0}, "on_each_pair's_order": {"agree": 73, "disagree": 2, "too_close_to_tell": 3}, "mean_difference": -0.0904, "mean_absolute_difference_as_percent_of_the_mean_size": 7.2, "mean_absolute_difference_in_changes_between_members_as_percent_of_their_mean_size": 10.6}, "RPBE against r²SCAN+rVV10": {"on_each_member's_sign": {"agree": 11, "disagree": 0}, "on_each_pair's_order": {"agree": 52, "disagree": 2, "too_close_to_tell": 1}, "mean_difference": -0.0734, "mean_absolute_difference_as_percent_of_the_mean_size": 8.1, "mean_absolute_difference_in_changes_between_members_as_percent_of_their_mean_size": 15.2}, "PBEsol against r²SCAN+rVV10": {"on_each_member's_sign": {"agree": 2, "disagree": 0}, "on_each_pair's_order": {"agree": 0, "disagree": 1}, "mean_difference": -0.256, "mean_absolute_difference_as_percent_of_the_mean_size": 17.9, "mean_absolute_difference_in_changes_between_members_as_percent_of_their_mean_size": 134.1}, "HSE06 against r²SCAN+rVV10": {"on_each_member's_sign": {"agree": 2, "disagree": 0}, "on_each_pair's_order": {"agree": 1, "disagree": 0}, "mean_difference": 0.044, "mean_absolute_difference_as_percent_of_the_mean_size": 3.1, "mean_absolute_difference_in_changes_between_members_as_percent_of_their_mean_size": 23.8}}}, {"quantity": "barrier for hopping, in any other direction, in eV", "methods_and_checks": ["Plane-wave PAW in the DFT code. Sites and paths were searched on a learned potential that was corrected to each member's first method, and were converged in every semilocal one, while any hybrid's values are single points. A barrier for hopping is the highest saddle on the lowest route that was found from the adatom's lowest site to a copy of it, less that site's energy. On flat faces, mostly of metals, r²SCAN+rVV10's barriers have a median error of 26% against 87 measurements, which misses our mark of 20%. Only 9 of them weren't on metals."], "members": [{"member": "bare AlN(10-10)", "note": "Its own record lists a doubt, and the adatom is only metastable on the surface. A rearranged structure has an adsorption energy of -5.13 eV in r²SCAN+rVV10.", "PBEsol": 2.324}, {"member": "bare anatase TiO₂(101)", "note": "Its own record lists a doubt.", "r²SCAN+rVV10": 3.617, "rev-vdW-DF2": 3.528, "PBEsol": 3.618, "HSE06": 3.16}]}, {"quantity": "adsorption energy, in eV", "methods_and_checks": ["Plane-wave PAW in the DFT code. Sites and paths were searched on a learned potential that was corrected to each member's first method, and were converged in every semilocal one, while any hybrid's values are single points. An adsorption energy is from the clean slab and the free atom, and is negative where the atom binds. Against 26 measured adsorption energies of metal atoms, nearly all on metals, r²SCAN+rVV10's median error is 26% (0.53 eV; always guessing the measured median gives 15%), and it binds too strongly in 21. That misses our mark of 10%."], "members": [{"member": "bare AlN(10-10)", "note": "Its own record lists a doubt, and the adatom is only metastable on the surface. A rearranged structure has an adsorption energy of -5.13 eV in r²SCAN+rVV10.", "r²SCAN+rVV10": -4.941, "rev-vdW-DF2": -4.816, "PBEsol": -5.08, "HSE06+D3(BJ)": -4.947}, {"member": "bare CoSi₂(111), ending in a Si–Co–Si trilayer", "note": "Its own record lists a doubt.", "r²SCAN+rVV10": -6.093, "rev-vdW-DF2": -5.8, "RPBE": -5.626}, {"member": "bare GaAs(110)", "note": "Its own record lists a doubt, and the adatom is only metastable on the surface. A rearranged structure has an adsorption energy of -4.01 eV in r²SCAN+rVV10.", "r²SCAN+rVV10": -3.426, "PBEsol": -3.896, "HSE06+D3(BJ)": -3.38}, {"member": "bare GaN(10-10)", "note": "Its own record lists a doubt, and the adatom is only metastable on the surface. A rearranged structure has an adsorption energy of -7.02 eV in r²SCAN+rVV10.", "r²SCAN+rVV10": -4.905, "rev-vdW-DF2": -4.862, "PBEsol": -5.01, "HSE06+D3(BJ)": -4.846}, {"member": "bare Ge(100), with buckled dimers (p(2×2))", "note": "Its own record lists a doubt, and the adatom is only metastable on the surface. A rearranged structure has an adsorption energy of -4.50 eV in r²SCAN+rVV10.", "r²SCAN+rVV10": -3.896, "rev-vdW-DF2": -3.835, "PBEsol": -4.206, "HSE06+D3(BJ)": -3.641}, {"member": "bare InAs(110)", "note": "Its own record lists a doubt, and the adatom is only metastable on the surface. A rearranged structure has an adsorption energy of -4.09 eV in r²SCAN+rVV10.", "r²SCAN+rVV10": -2.795, "rev-vdW-DF2": -2.924, "PBEsol": -3.385, "HSE06+D3(BJ)": -2.747}, {"member": "bare InP(110)", "note": "Its own record lists a doubt, and the adatom is only metastable on the surface. A rearranged structure has an adsorption energy of -4.63 eV in r²SCAN+rVV10.", "r²SCAN+rVV10": -3.082, "rev-vdW-DF2": -3.228, "PBEsol": -3.623, "HSE06+D3(BJ)": -3.038}, {"member": "bare MgO(100)", "r²SCAN+rVV10": -2.682, "rev-vdW-DF2": -2.513, "PBEsol": -2.838, "HSE06+D3(BJ)": -2.695}, {"member": "bare NiAl(110)", "r²SCAN+rVV10": -5.635, "rev-vdW-DF2": -5.386, "RPBE": -4.954}, {"member": "bare NiSi(010), in the setting Pnma, whose b is the shortest axis", "note": "Its own record lists a doubt.", "r²SCAN+rVV10": -6.042, "rev-vdW-DF2": -5.861, "RPBE": -5.558}, {"member": "bare RuAl(110)", "note": "Its own record lists a doubt.", "rev-vdW-DF2": -6.379, "r²SCAN+rVV10": -6.586, "RPBE": -6.003}, {"member": "bare TaC(100)", "r²SCAN+rVV10": -4.872, "rev-vdW-DF2": -4.756, "RPBE": -4.512}, {"member": "bare TiC(100)", "r²SCAN+rVV10": -5.592, "rev-vdW-DF2": -5.491, "RPBE": -5.155}, {"member": "bare TiN(100)", "note": "Its own record lists a doubt.", "r²SCAN+rVV10": -4.807, "rev-vdW-DF2": -4.634, "RPBE": -4.172}, {"member": "bare TiN(111), ending in Ti", "note": "Its own record lists a doubt.", "rev-vdW-DF2": -5.614, "r²SCAN+rVV10": -5.684, "RPBE": -5.235}, {"member": "bare WC(0001), ending in W", "r²SCAN+rVV10": -5.453, "rev-vdW-DF2": -5.291, "RPBE": -4.869}, {"member": "bare ZrN(100)", "note": "Its own record lists a doubt.", "r²SCAN+rVV10": -5.559, "rev-vdW-DF2": -5.264, "RPBE": -4.878}, {"member": "bare anatase TiO₂(101)", "note": "Its own record lists a doubt.", "r²SCAN+rVV10": -6.28, "rev-vdW-DF2": -6.386, "PBEsol": -6.989, "HSE06+D3(BJ)": -5.607}, {"member": "bare cubic TaN(100), distorted", "note": "Its own record lists a doubt, and the adatom is only metastable on the surface. A rearranged structure has an adsorption energy of -6.48 eV in rev-vdW-DF2.", "rev-vdW-DF2": -5.614, "r²SCAN+rVV10": -5.929, "RPBE": -5.373}, {"member": "bare monoclinic HfO₂(-111)", "note": "Its own record lists a doubt, and the adatom is only metastable on the surface.", "r²SCAN+rVV10": -4.048, "rev-vdW-DF2": -3.983, "PBEsol": -4.574, "HSE06+D3(BJ)": -4.138}, {"member": "bare monoclinic ZrO₂(-111)", "note": "Its own record lists a doubt, and the adatom is only metastable on the surface. A rearranged structure has an adsorption energy of -4.29 eV in r²SCAN+rVV10.", "r²SCAN+rVV10": -4.172, "rev-vdW-DF2": -4.166, "PBEsol": -4.747, "HSE06+D3(BJ)": -4.293}, {"member": "bare tetragonal W₂N(001), of the β-Mo₂N type", "note": "Its own record lists a doubt, and the adatom is only metastable on the surface.", "rev-vdW-DF2": -6.987, "r²SCAN+rVV10": -7.27, "RPBE": -6.583}, {"member": "bare wurtzite ZnO(10-10)", "note": "Its own record lists a doubt, and the adatom is only metastable on the surface. A rearranged structure has an adsorption energy of -7.53 eV in r²SCAN+rVV10.", "r²SCAN+rVV10": -5.454, "rev-vdW-DF2": -5.75, "PBEsol": -6.09, "HSE06+D3(BJ)": -5.295}, {"member": "bare α-quartz SiO₂(0001), closed by siloxane bridges", "note": "Its own record lists a doubt, and the adatom is only metastable on the surface. A rearranged structure has an adsorption energy of -3.19 eV in r²SCAN+rVV10.", "r²SCAN+rVV10": -1.686, "rev-vdW-DF2": -1.685, "PBEsol": -2.02, "HSE06+D3(BJ)": -1.706}, {"member": "bare β-Mo₂N(001)", "note": "Its own record lists a doubt.", "rev-vdW-DF2": -6.912, "r²SCAN+rVV10": -7.118, "RPBE": -6.478}, {"member": "bare β-Si₃N₄(0001)", "note": "Its own record lists a doubt, and the adatom is only metastable on the surface. A rearranged structure has an adsorption energy of -8.21 eV in r²SCAN+rVV10.", "r²SCAN+rVV10": -6.832, "rev-vdW-DF2": -6.692, "PBEsol": -7.143, "HSE06+D3(BJ)": -6.939}, {"member": "bare θ-TaN(0001), ending in Ta", "note": "Its own record lists a doubt.", "rev-vdW-DF2": -5.957, "r²SCAN+rVV10": -6.323, "RPBE": -5.684}], "agreement": {"margin": 0.02, "all methods": {"on_each_member's_sign": {"agree": 27, "disagree": 0}, "on_each_pair's_order": {"agree": 324, "disagree": 10, "too_close_to_tell": 3}}, "rev-vdW-DF2 against r²SCAN+rVV10": {"on_each_member's_sign": {"agree": 26, "disagree": 0}, "on_each_pair's_order": {"agree": 312, "disagree": 10, "too_close_to_tell": 3}, "mean_difference": 0.113, "mean_absolute_difference_as_percent_of_the_mean_size": 3.2, "mean_absolute_difference_in_changes_between_members_as_percent_of_their_mean_size": 11.1}, "RPBE against r²SCAN+rVV10": {"on_each_member's_sign": {"agree": 14, "disagree": 0}, "on_each_pair's_order": {"agree": 89, "disagree": 1, "too_close_to_tell": 1}, "mean_difference": 0.563, "mean_absolute_difference_as_percent_of_the_mean_size": 9.5, "mean_absolute_difference_in_changes_between_members_as_percent_of_their_mean_size": 14.8}, "PBEsol against r²SCAN+rVV10": {"on_each_member's_sign": {"agree": 13, "disagree": 0}, "on_each_pair's_order": {"agree": 78, "disagree": 0}, "mean_difference": -0.416, "mean_absolute_difference_as_percent_of_the_mean_size": 10.0, "mean_absolute_difference_in_changes_between_members_as_percent_of_their_mean_size": 13.6}, "HSE06+D3(BJ) against r²SCAN+rVV10": {"on_each_member's_sign": {"agree": 13, "disagree": 0}, "on_each_pair's_order": {"agree": 78, "disagree": 0}, "mean_difference": 0.0713, "mean_absolute_difference_as_percent_of_the_mean_size": 3.0, "mean_absolute_difference_in_changes_between_members_as_percent_of_their_mean_size": 11.7}}}]}